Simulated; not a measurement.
{"formula": "MnPdAu4", "space_group": "C2/m", "property": "magnetic ground state among collinear orders", "method": {"name": "r²SCAN", "program": "dft", "known_error": "On metals of V to Ni other than oxides and halides in our tests, it told rightly whether a magnet has a net moment or is an antiferromagnet in 82 of 96, made strong magnets' net moments 14% too large on average, and gave moments to 13 of 22 that have no magnetic order. Its competing phases and elements may have used any of our builds. Put on one zero, their energies agreed within 0.13 meV per atom in nine of ten, but about one magnetic run in fifty ended in another state."}, "notes": ["The moments are spins alone, and a site's is that within a sphere whose radius is about 0.4 of its atom's shortest bond.", "The values with spin–orbit coupling rest on a further run, with no atom moved and the spins started along c. All the others leave it out.", "Plain r²SCAN's moments in the antiferromagnetic metals that we tested were about right where the measured ones are large, but 1 to 2 μB too high where those are about 2 μB or less. Plain r²SCAN also gives moments, small or large, to many metals that have no magnetic order."], "caution": "Some of these results are doubtful; see the notes after them.", "values": {"magnetic_order": "antiferromagnetic", "kind_of_order_is_decided_in_this_method": false, "net_moment_μB_per_formula_unit": 0.0, "site_moments_μB": {"Mn": [4.3, -4.3]}, "with_spin_orbit": {"sizes_of_spin_moments_μB": {"Mn": 4.3}}, "without_it_on_the_same_k_points": {"sizes_of_spin_moments_μB": {"Mn": 4.31}}, "list_of_orders": [{"order": "parallel spins", "energy_meV_per_magnetic_atom": 0}, {"order": "the ground state's order (spins opposed in none of the Mn–Mn pairs at 4.82 Å, all at 5.01 Å and 1/3 at 5.57 Å)", "energy_meV_per_magnetic_atom": 7.4}, {"order": "spins opposed in all of the Mn–Mn pairs at 4.82 Å, half at 5.01 Å and 1/3 at 5.57 Å", "energy_meV_per_magnetic_atom": 8.6}, {"order": "spins opposed in all of the Mn–Mn pairs at 4.82 Å, half at 5.01 Å and 2/3 at 5.57 Å", "energy_meV_per_magnetic_atom": 10.8}]}, "structure": {"cell": {"a": 8.62, "b": 4.869, "c": 5.594, "beta": 120.32}, "sites": [["Mn", "2a", 0, 0, 0], ["Pd", "2c", 0, 0, 0.5], ["Au", "4i", 0.3296, 0, 0.4957], ["Au", "4i", 0.3325, 0, 0.9993]], "relaxed_in": "r²SCAN", "starting_structure": "a calculated one from the Alexandria database"}, "ground_state": {"method": "r²SCAN", "program": "dft", "energy_above_hull_meV_per_atom": 64}, "notes_on_the_results": {"notes": ["By their coarse meshes of k-points, the list's energies can be several meV off.", "In a separate calculation of its elastic constants at 0 K, a strain lowered the structure's energy, so it came out mechanically unstable. These values are for it undistorted.", "The magnetic order is undecided, since the lowest states are too close to rank with confidence. One of them has a net moment of 4.5 μB per formula unit, and the values are for another. Spins are parallel out to 4.87 Å, and opposed in all of the Mn–Mn pairs at 4.95 Å and in 1/3 at 5.60 Å.", "This is the lowest state found from seven collinear starts. The list's distances and energies, per Mn, are from rougher runs with fewer k-points, on the structure relaxed from parallel spins. With the two compared states relaxed and with the full k-points, this state lies 1.5 meV per Mn below parallel spins. The list leaves out further states, from +16.6 up."]}}